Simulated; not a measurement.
{"formula": "Mo2CrGa", "space_group": "Ama2", "property": "Bader charges", "method": {"name": "r²SCAN, with Bader's analysis of the density", "program": "our DFT code", "known_error": "In our tests on over 100 crystals, our DFT code's and VASP's mean charges of an element differed by 0.01 e in the median, and by about 0.3 e at most, in perchlorates, where our DFT code's match a calculation with all the electrons."}, "notes": ["Sites are numbered by element in the order of the structure's list, and are given only where an element's atoms differ by 0.05 e or more.", "A Bader charge is not an oxidation state: in a salt it's usually smaller, and in an alloy it also counts how the atoms share the space.", "Our own script averages the atoms' charges, and gives any maximum of the density on a bond between two like atoms of a non-metal or metalloid to those atoms.", "Electrons between the atoms, as in an electride, count as an atom's unless the density has a maximum there.", "The remaining notes are on the crystal's structure and ground state.", "r²SCAN puts the magnetic metals Cr, Fe and Co too low in energy beside many of their compounds, so one that has been made can seem unstable, most of all where that element is among its competing phases.", "r²SCAN can give a metal moments that are too large, or that the real one lacks, and can choose the wrong order."], "values": {"mean_charges_e": {"Mo": -0.01, "Cr": 0.41, "Ga": -0.38}, "charges_of_unlike_sites_e": {"Mo1": 0.03, "Mo2": -0.06}, "mean_basin_volumes_Å3": {"Mo": 15.8, "Cr": 11.7, "Ga": 14.0}}, "structure": {"cell": {"a": 4.904, "b": 6.813, "c": 6.858}, "sites": [["Mo", "4a", 0, 0, 0], ["Mo", "4b", 0.25, 0.1242, 0.3696], ["Cr", "4b", 0.25, 0.3735, 0.118], ["Ga", "4b", 0.25, 0.2422, 0.7465]], "relaxed_in": "r²SCAN", "starting_structure": "a calculated one from the Open Quantum Materials Database"}, "ground_state": {"method": "r²SCAN", "program": "our DFT code", "energy_above_hull_meV_per_atom": 99, "magnetic_order": "antiferromagnetic"}, "run_times": {"this_property": ["Our DFT code, r²SCAN single point with Bader charges (8 atoms, 700 k-points, spin-polarised): 90 s on 16 vCPUs (AMD EPYC)."]}}